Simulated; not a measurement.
{"formula": "La2PdCuAs2O2", "space_group": "P-4m2", "property": "plasma frequency and Fermi velocity", "method": {"name": "r²SCAN", "program": "The DFT code and BoltzTraP2 26.3.1", "known_error": "In our tests on 28 metals, its plasma frequencies missed the measured ones by 13% in the median and were mostly too high, most of all in the magnets Fe and FeSn, at 1.7 and 2.6 times the measured."}, "notes": ["BoltzTraP2 interpolated the bands from 354 irreducible k-points. The sums over the Fermi surface are at 300 K, without spin–orbit coupling. The plasma frequency is Drude's, unscreened. All electrons are taken to have one mean free path λ, which isn't calculated. Correlations that make electrons heavier are left out.", "The remaining notes are on the crystal's structure and ground state.", "r²SCAN binds monovalent Cu in oxides too weakly against divalent Cu and the metal, by about 0.1 eV for each Cu atom in our test against measurement. So it makes Cu₂O unstable against CuO and Cu, though the real one is stable."], "structure": {"cell": {"a": 4.174, "c": 8.434}, "sites": [["La", "2g", 0, 0.5, 0.36], ["Pd", "1a", 0, 0, 0], ["Cu", "1b", 0.5, 0.5, 0], ["As", "2g", 0, 0.5, 0.8458], ["O", "1c", 0.5, 0.5, 0.5], ["O", "1d", 0, 0, 0.5]], "relaxed_in": "r²SCAN", "starting_structure": "a calculated one from the Open Quantum Materials Database"}, "values": {"plasma_frequency_eV": 3.53, "rms_fermi_velocity_1e5_m_per_s": 4.92, "resistivity_times_mean_free_path_1e-16_ohm_m2": 20.4, "lowest_plasma_frequency_eV": 0.63, "highest_plasma_frequency_eV": 4.3, "resistivity_times_mean_free_path_along_best_axis_1e-16_ohm_m2": 13.8, "resistivity_times_mean_free_path_along_worst_axis_1e-16_ohm_m2": 389}, "ground_state": {"method": "r²SCAN", "program": "dft", "energy_above_hull_meV_per_atom": 7, "magnetic_order": "none"}, "notes_on_the_results": {"notes": ["The plasma frequency is 4.30 eV in the ab plane and 0.63 along c, with a root mean square of 3.53. On their own k-mesh, these sums have 0.36 states per eV and atom at the Fermi level.", "The resistivity times λ is 13.8 × 10⁻¹⁶ Ω m² in the ab plane and 389 along c, with a harmonic mean of 20.4."]}, "run_times": {"this_property": ["r²SCAN single point with band energies, 2 runs (8 atoms, 294 k-points): 15 s (bands at 60 k-points) and 18 s (bands at 147 k-points) on 4 vCPUs (AMD EPYC).", "r²SCAN single point with band energies, 3 runs (8 atoms, 294 k-points): from 14 s (bands at 354 k-points) to 21 s (bands at 320 k-points) on 16 vCPUs (AMD EPYC), summing to 56 s.", "BoltzTraP2, band interpolation and Boltzmann transport, 3 runs (8 atoms, 4 bands): from 3 s (60 irreducible k-points) to 4 s (354 irreducible k-points) on 4 vCPUs (AMD EPYC), summing to 10 s.", "Together these used 18 vCPU-minutes."]}}